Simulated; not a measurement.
{"title": "CH₃* → CH₂* + H*, at two bonded surface atoms (In–CH₃ and As–H) on InAs(110)", "sort": "decomposition of an adsorbed fragment", "process": "epitaxy on InAs from the vapour, or its doping, pretreatment or contamination", "equation": "CH₃* → CH₂* + H*", "surface": "InAs(110): unreconstructed, and the face of cleavage rather than the usual one of growth. It is clean but for the reacting site. The site is two bonded surface atoms (In and As), of which the first bears CH₃ and the second H. In the equation, * marks a group on the surface.", "series": [{"series": "decomposition of an adsorbed fragment, as the reaction changes (crystal: InAs; face: (110); cover of the other sites: none; site: two bonded surface atoms; other atom's group: H)", "what_changes": "the reaction", "here": "CH₃* → CH₂* + H*, at two bonded surface atoms (In–CH₃ and As–H)"}, {"series": "decomposition of an adsorbed fragment, as the crystal changes (reaction: CH₃* → CH₂* + H*; face: (110); cover of the other sites: none; site: two bonded surface atoms; other atom's group: H)", "what_changes": "the crystal", "here": "InAs, at two bonded surface atoms (In–CH₃ and As–H)"}], "method": {"slab": "The slab has 5 atomic layers, and was built at the bulk's r²SCAN+rVV10 lattice constants. Its lowest layer is held, as is the underside's ending of H. The top's reconstruction and cover were chosen, and weren't tested against others. For this record DFT relaxed all but the 24 held atoms of the slab's 77 (In₃₀As₃₀CH₁₆), in a periodic cell of 12.90 by 12.17 Å at 90° (1.57 nm²) that is 25 Å high.", "dft": "Plane-wave PAW DFT in our DFT code, with a cutoff of 510 eV (around which the plane waves fade out), a 2×2 mesh of k-points shifted from Γ by 0.5 and 0.5 of a step, Gaussian smearing of 0.02 eV and a dipole correction. Structures were converged on r²SCAN+rVV10's own forces, to 0.03 eV/Å unless a doubt says otherwise, by our optimiser, in which a learned potential only chooses the next point. Each energy is then a single point with a search for lower electronic states, magnetic ones included. The values in HSE06-D3(BJ), rev-vdW-DF2, RPBE and ωB97M-V are such single points on r²SCAN+rVV10's structures, and not those methods' own minima or saddles. RPBE has no dispersion term, so can put a state that dispersion binds, as it does a large adsorbed molecule, far too high.", "search": "Paths were searched with the potential PET-MAD (PET-MAD-S 1.6, learned from r²SCAN without spin), with D3(BJ) added. From 14 choices of reacting atoms it relaxed 95 poses with the bonds half made, tried to climb from 16 of them to saddles, and drove the bonds from 10 other starts, and found 9 paths, repeats included. The choices were of these sorts: the group's H moves to a surface As atom that is bonded to its site, and its C atom bonds to a surface As atom that is bonded to its site; the group's H moves to a surface As atom that is bonded to its site, and its C atom bonds to a surface In atom that is two bonds from its site; the group's H moves to a surface In atom that is two bonds from its site, and its C atom bonds to a surface As atom that is bonded to its site; the group's H moves to a surface In atom that is two bonds from its site, and its C atom bonds to a surface In atom that is two bonds from its site; the group's H moves to a surface As atom that is three or more bonds from its site, and its C atom bonds to a surface As atom that is bonded to its site; the group's H moves to a surface As atom that is three or more bonds from its site, and its C atom bonds to a surface In atom that is two bonds from its site. 3 of the lowest paths were then tried in DFT. The record gives one that runs downhill from the gas if there is one, and otherwise the lowest, preferring those without side reactions. Each saddle has a negative curvature in DFT, and was followed down on both sides. A lower path, or another reaction altogether, may exist.", "zero_point_terms": "They are harmonic, from the vibrations of 10 atoms at and around the reacting bonds, with all the others held. Each is for r²SCAN+rVV10's own states, and needn't suit a method whose value is between others.", "warnings": "The optimiser's points go through the program's interface for dynamics, which can warn of a trajectory's energy whenever the search jumps to an unrelated structure. A real change of electronic state at a given structure shows against its single point, and is then listed as a doubt."}, "known_errors": ["This sort of step missed our check against measurements. Against a barrier that we estimated from the measured lifetime of SiH₃ on Si(001) and an assumed prefactor, with zero-point terms added and the lowest of our mechanisms, r²SCAN+rVV10 was 0.34 eV too low (36% of its size). On the same structures the error was 0.34 eV (37%) in HSE06-D3(BJ), 0.53 eV (56%) in rev-vdW-DF2, 0.40 eV (43%) in RPBE.", "In 94 random steps of this kind, a second search with two to four times the tries found a path more than 0.1 eV lower, or one with no barrier, in 6, where barriers averaged 1.0 eV. Six slower ones hadn't ended, and neither search can find a mechanism that wasn't among its routes.", "On our structures, mostly of non-metals, VASP's single points repeated 133 of r²SCAN+rVV10's barriers to 0.008 eV on average (1% of their mean size), and 159 reaction energies to 0.012 eV (1%). A finer k-mesh moved such values by under 0.01 eV on average (under 1%), and by 0.17 eV at most.", "Energies are electronic ones, extrapolated to no smearing, with no zero-point, thermal or entropy terms and no spin–orbit coupling. They hold for this slab and coverage, and the slab's size wasn't varied for this case."], "reacting_bonds": {"site_and_mechanism": "the group's H moves to a surface As atom that is bonded to its site, and its C atom bonds to a surface In atom that is two bonds from its site", "bonds_to_form": ["H76–As5", "C74–In9"], "bonds_to_break": ["C74–H76"]}, "outcome": "One saddle was found on the path.", "values": [{"quantity": "barrier", "definition": "The energy of the saddle less that of the surface before the step.", "eV": {"r²SCAN+rVV10": 3.31, "HSE06-D3(BJ)": 3.47, "rev-vdW-DF2": 3.14, "RPBE": 3.27, "ωB97M-V": 3.76}, "agreement": "The slab's 4 methods with dispersion span 0.62 eV, or 19% of r²SCAN+rVV10's value.", "zero_point_term_to_add_eV": {"r²SCAN+rVV10": -0.19}}, {"quantity": "reverse barrier", "definition": "The energy of the saddle less that of the path's end.", "eV": {"r²SCAN+rVV10": 1.42, "HSE06-D3(BJ)": 1.49, "rev-vdW-DF2": 1.37, "RPBE": 1.38, "ωB97M-V": 1.86}, "agreement": "The slab's 4 methods with dispersion span 0.49 eV, or 35% of r²SCAN+rVV10's value.", "zero_point_term_to_add_eV": {"r²SCAN+rVV10": -0.09}}, {"quantity": "reaction energy", "definition": "The energy of the path's end less that of the surface before the step. It's negative where the step releases energy. The product is the minimum in which this path ends, and may not be the lowest.", "eV": {"r²SCAN+rVV10": 1.89, "HSE06-D3(BJ)": 1.97, "rev-vdW-DF2": 1.77, "RPBE": 1.89, "ωB97M-V": 1.9}, "agreement": "The slab's 4 methods with dispersion agree on the sign, and span 0.20 eV, or 11% of r²SCAN+rVV10's value. RPBE, without dispersion, has the same sign as r²SCAN+rVV10.", "zero_point_term_to_add_eV": {"r²SCAN+rVV10": -0.1}}, {"quantity": "reaction energy to the lowest product found", "definition": "The same equation's energy, to the lowest product of a separate search over sites and conformers, which was built by rule and relaxed by DFT. No path to that product was calculated. This case's series take this value. Its route or site, before it relaxed: with the group's C atom set into a bond of the surface. In it As4 is bonded to H73, C74, In7 and In16; In7 is bonded to H76, As6, As19 and As4; In8 is bonded to C74, As5 and As20; C74 is bonded to H75, H77, As4 and In8; H76 is bonded to In7.", "eV": {"r²SCAN+rVV10": 1.47, "HSE06-D3(BJ)": 1.48, "rev-vdW-DF2": 1.48, "RPBE": 1.58, "ωB97M-V": 1.4}, "agreement": "The slab's 4 methods with dispersion agree on the sign, and span 0.08 eV, or 5% of r²SCAN+rVV10's value. RPBE, without dispersion, has the same sign as r²SCAN+rVV10."}], "rate_constants": {"about": "log₁₀ of rates in s⁻¹ over one saddle at one site, by harmonic transition-state theory. Each takes its method's energies, and r²SCAN+rVV10's quantum vibrations of the atoms that the zero-point terms cover, with those under 50 cm⁻¹ raised to that. The spread is that of the methods with dispersion. It isn't the whole error, since tunnelling, other paths, anharmonic motion and the other atoms' entropy are left out. None is given where a barrier is too low for the theory, or from a molecule that the method binds by under 3kT. They haven't been checked against measurements, and aren't rates of growth or etching.", "tables": [{"of": "From the surface before the step over the saddle.", "rates": [{"celsius": 400, "log10_per_second": {"r²SCAN+rVV10": -10.7, "HSE06-D3(BJ)": -11.9, "rev-vdW-DF2": -9.4, "RPBE": -10.4, "ωB97M-V": -14.1}, "spread_in_decades": 4.7}, {"celsius": 550, "log10_per_second": {"r²SCAN+rVV10": -6.4, "HSE06-D3(BJ)": -7.4, "rev-vdW-DF2": -5.3, "RPBE": -6.2, "ωB97M-V": -9.2}, "spread_in_decades": 3.9}, {"celsius": 700, "log10_per_second": {"r²SCAN+rVV10": -3.4, "HSE06-D3(BJ)": -4.2, "rev-vdW-DF2": -2.5, "RPBE": -3.2, "ωB97M-V": -5.7}, "spread_in_decades": 3.2}]}, {"of": "Backwards from the path's end over the saddle.", "rates": [{"celsius": 400, "log10_per_second": {"r²SCAN+rVV10": 3.0, "HSE06-D3(BJ)": 2.5, "rev-vdW-DF2": 3.4, "RPBE": 3.3, "ωB97M-V": -0.3}, "spread_in_decades": 3.7}, {"celsius": 550, "log10_per_second": {"r²SCAN+rVV10": 4.9, "HSE06-D3(BJ)": 4.4, "rev-vdW-DF2": 5.2, "RPBE": 5.1, "ωB97M-V": 2.2}, "spread_in_decades": 3.0}, {"celsius": 700, "log10_per_second": {"r²SCAN+rVV10": 6.2, "HSE06-D3(BJ)": 5.8, "rev-vdW-DF2": 6.5, "RPBE": 6.4, "ωB97M-V": 3.9}, "spread_in_decades": 2.6}]}]}, "states": {"about": "All of these are r²SCAN+rVV10's, unless a key names another method. An atom's number is its place in the cell, and a bonded neighbour is any atom within about 1.3 times the sum of the covalent radii, which at a saddle can be a mere contact. Energies count from the surface before the step, with any arriving gas far away. An imaginary wavenumber is from DFT's curvature along a direction that the optimiser's model gave, so its size is a lower limit. Stiff vibrations are the harmonic ones above 1300 cm⁻¹, of the atoms around the reacting bonds alone. A slab's gap and edges are those of the whole thin slab at its k-points, surface states and underside included, so they aren't the material's own. Those points omit Γ, so they can overstate even the slab's gap, and serve only to compare states. The dipole is the whole cell's, and is positive where its positive end is on top.", "in_order": [{"state": "the surface before the step", "is": "a minimum", "energy_eV": 0.0, "lengths_Å": {"H76–As5": 4.13, "C74–In9": 5.21, "C74–H76": 1.09}, "stiff_vibrations_per_cm": [1444, 1447, 3029, 3127, 3131], "bonded_neighbours_Å": {"As5": "In9 2.58, In17 2.62, In8 2.63", "In9": "As5 2.58, As21 2.61, As6 2.61", "C74": "H75 1.09, H76 1.09, H77 1.09, In8 2.17", "H76": "C74 1.09"}, "bader_charges_e": {"As5": -0.71, "In9": 0.74, "C74": -0.37, "H76": 0.0}, "gap_eV": {"r²SCAN+rVV10": 1.83, "HSE06-D3(BJ)": 2.18}, "band_edges_from_the_vacuum_eV": {"r²SCAN+rVV10": {"highest_filled": -5.29, "lowest_empty": -3.45}, "HSE06-D3(BJ)": {"highest_filled": -5.45, "lowest_empty": -3.27}}, "dipole_e_Å": 0.18}, {"state": "the path's start", "is": "a minimum", "energy_eV": 0.0, "lengths_Å": {"H76–As5": 4.06, "C74–In9": 5.17, "C74–H76": 1.09}}, {"state": "the saddle", "is": "a saddle", "energy_eV": 3.31, "lengths_Å": {"H76–As5": 1.79, "C74–In9": 2.33, "C74–H76": 1.48}, "angles_deg": {"C74–H76–As5": 159, "H76–C74–In9": 59}, "imaginary_wavenumber_per_cm": 1466, "stiff_vibrations_per_cm": [1365, 2979, 3102], "bonded_neighbours_Å": {"As5": "H76 1.79, In17 2.56, In8 2.64, In9 3.27", "In9": "H76 2.01, C74 2.33, As6 2.63, As21 2.63, As5 3.27", "C74": "H75 1.09, H77 1.10, In9 2.33, In8 2.37", "H76": "As5 1.79, In9 2.01, In8 2.16"}, "bader_charges_e": {"As5": -0.68, "In9": 0.9, "C74": -0.72, "H76": 0.04}, "gap_eV": {"r²SCAN+rVV10": 1.52, "HSE06-D3(BJ)": 1.9}, "dipole_e_Å": 0.23, "other_bonds_since_the_reactants": "In8–H76 formed, and As5–In9 parted"}, {"state": "the path's end", "is": "a minimum", "energy_eV": 1.89, "lengths_Å": {"H76–As5": 1.53, "C74–In9": 2.18, "C74–H76": 2.95}, "stiff_vibrations_per_cm": [1348, 2075, 3033, 3120], "bonded_neighbours_Å": {"As5": "H76 1.53, In17 2.61, In8 2.61", "In9": "C74 2.18, As6 2.63, As21 2.63", "C74": "H77 1.09, H75 1.09, In9 2.18, In8 2.20", "H76": "As5 1.53"}, "bader_charges_e": {"As5": -0.26, "In9": 0.92, "C74": -0.72, "H76": -0.28}, "gap_eV": {"r²SCAN+rVV10": 1.75, "HSE06-D3(BJ)": 2.1}, "dipole_e_Å": 0.24, "other_bonds_since_the_reactants": "As5–In9 parted"}]}, "structures": {"about": "Positions in Å of the reacting groups and the atoms that hold them, with the vacuum along +z. The slab is periodic in its plane, so two bonded atoms may be printed a cell apart. The minima and saddles are r²SCAN+rVV10's.", "the path's start": "As5 6.46 4.21 16.32; As6 10.73 4.21 16.30; In8 4.58 6.04 16.18; In9 8.57 5.52 15.60; In17 6.42 3.03 13.98; As21 8.59 7.50 13.89; C74 4.31 7.24 17.96; H75 3.36 7.77 17.92; H76 4.33 6.59 18.84; H77 5.12 7.97 18.02", "the saddle": "As5 6.34 3.63 16.31; As6 10.61 4.27 16.39; In8 4.88 5.80 15.97; In9 8.62 5.94 15.99; In17 6.48 2.95 13.85; As21 8.56 7.48 13.86; C74 6.74 6.72 17.12; H75 6.75 6.60 18.20; H76 6.85 5.30 16.70; H77 6.80 7.78 16.86", "the path's end": "As5 5.87 3.40 16.36; As6 10.59 4.32 16.35; In8 5.27 5.91 15.99; In9 8.69 6.10 16.02; In17 6.40 2.85 13.86; As21 8.61 7.54 13.82; C74 6.94 6.74 17.16; H75 6.93 6.25 18.14; H76 7.28 3.83 16.79; H77 6.97 7.82 17.27"}, "run_times": ["relaxations with the learned potential PET-MAD and D3(BJ) (77 atoms): 30 s on 8 vCPUs (AMD EPYC).", "search for the step's paths with the learned potential PET-MAD and D3(BJ) (77 atoms): 1,473 s on 16 vCPUs (Intel Xeon).", "r²SCAN+rVV10 relaxation in our DFT code, with the learned potential PET-MAD choosing the steps, 6 runs (77 atoms): 92 to 589 s each on 16 vCPUs (AMD EPYC, AMD EPYC 9755, Intel Xeon).", "r²SCAN+rVV10 single point in our DFT code, with a search for lower electronic states, 9 runs (77 atoms): 142 to 333 s each on 16 vCPUs (AMD EPYC, AMD EPYC 9755, Intel Xeon, Intel Xeon 6975P-C).", "r²SCAN+rVV10 search for saddles and their ends in our DFT code, with the learned potential PET-MAD choosing the steps (77 atoms): 1,316 s on 16 vCPUs (AMD EPYC).", "rev-vdW-DF2 single point in our DFT code, with a search for lower electronic states, 2 runs (77 atoms): 79 to 127 s each on 16 vCPUs (AMD EPYC, Intel Xeon 6975P-C).", "RPBE single point in our DFT code, with a search for lower electronic states, 2 runs (77 atoms): 154 to 173 s each on 16 vCPUs (AMD EPYC 9755, Intel Xeon).", "HSE06-D3(BJ) single point in our DFT code, with a search for lower electronic states, 2 runs (77 atoms): 24 to 29 s each on one H100.", "ωB97M-V single point in our DFT code, with a search for lower electronic states, 2 runs (77 atoms): 72 to 74 s each on one H100.", "rev-vdW-DF2 single points on 2 structures in our DFT code, with a search for lower electronic states (77 atoms): 272 s on 16 vCPUs (Intel Xeon 6975P-C).", "RPBE single points on 2 structures in our DFT code, with a search for lower electronic states (77 atoms): 248 s on 16 vCPUs (Intel Xeon 6975P-C).", "HSE06-D3(BJ) single points on 2 structures in our DFT code, with a search for lower electronic states (77 atoms): 56 s on one H100.", "ωB97M-V single points on 2 structures in our DFT code, with a search for lower electronic states (77 atoms): 155 s on one H100.", "r²SCAN+rVV10 force constants by finite differences in our DFT code, 3 runs (77 atoms): 1,109 to 1,867 s each on 16 vCPUs (AMD EPYC, AMD EPYC 9755, Intel Xeon 6975P-C).", "search for the lowest product with the learned potential PET-MAD and D3(BJ) (77 atoms): 368 s on 16 vCPUs (AMD EPYC)."]}